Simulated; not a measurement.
{"formula": "Tl3Sn2TaS6", "space_group": "C2/m", "property": "Mössbauer parameters", "of": {"nucleus": "119Sn"}, "method": {"name": "r²SCAN+rVV10", "program": "dft", "known_error": "In our tests its isomer shifts missed 27 measured ones by 0.12 mm/s on average, and its splittings were typically a quarter off, and too large for tin(II)."}, "notes": ["The parameters are for atoms at rest. Velocities are for the γ ray of 23.87 keV. The splitting has the sign of eQVzz, for the excited level's tabulated quadrupole moment Q of −132 mb (Stone, IAEA, INDC(NDS)-0833, 2021).", "The isomer shift is against CaSnO₃ or SnO₂, from the density at the nucleus by a straight line that is fitted to the measured shifts of 27 sites. How well it ranks similar crystals hasn't been tested.", "Spin–orbit coupling is left out, which can move the gradients at and beside Tl, Sn and Ta. In our tests it moved some heavy elements' by next to nothing, and Bi's in Bi₂Se₃ by over half.", "Where the asymmetry is near 1, the signs and Vzz's axis say little.", "The remaining notes are on the crystal's structure and ground state.", "Without spin–orbit coupling, a narrow gap in r²SCAN+rVV10 of a compound of Sb, Te, Hg or Tl can be too wide as well as too narrow.", "With spin–orbit coupling a gap in r²SCAN+rVV10 is usually too narrow, so it needn't be nearer the real one than the gap without."], "structure": {"cell": {"a": 6.945, "b": 11.868, "c": 7.482, "beta": 107.31}, "sites": [["Tl", "2a", 0, 0, 0], ["Tl", "4g", 0, 0.328, 0], ["Sn", "4h", 0, 0.1667, 0.5], ["Ta", "2d", 0, 0.5, 0.5], ["S", "4i", 0.2734, 0, 0.7044], ["S", "8j", 0.2123, 0.3513, 0.6927]], "relaxed_in": "r²SCAN+rVV10", "starting_structure": "a calculated one from the Alexandria database"}, "values": {"sites": {"Sn": {"isomer_shift_mm_per_s": 3.63, "quadrupole_splitting_mm_per_s": 0.14, "Vzz_1e21_V_per_m2": -1.49, "asymmetry": 0.95, "Vzz_axis": "at 74° to its shortest bond (to S)"}}}, "ground_state": {"method": "r²SCAN+rVV10", "program": "dft", "energy_above_hull_meV_per_atom": 9, "magnetic_order": "none"}, "notes_on_the_results": {"notes": ["By Löwdin's projections, Sn's valence shell holds 1.82 s and 1.64 p electrons, of which the p orbital along the axis of Vzz holds 0.56 electrons, and the two across it 0.54 each on average. These counts move charge from anions to cations, so they compare only between sites with like neighbours, and to about 0.03 electron. In our tests an imbalance of under 0.2 electron followed the gradient poorly. In a few test crystals an s electron was worth about +3.6 mm/s of shift, and a p electron −0.4."]}, "run_times": {"this_property": ["r²SCAN+rVV10 single point with electric field gradients (12 atoms, 160 k-points): 16 s on 16 vCPUs (Intel Xeon).", "r²SCAN+rVV10 single point (12 atoms, 160 k-points): 18 s on 16 vCPUs (Intel Xeon).", "Together these used 9.1 vCPU-minutes."]}}